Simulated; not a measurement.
{"formula": "LaY7O12", "space_group": "I2_12_12_1", "property": "electronic permittivity and Born charges", "method": {"name": "HSE06 perturbation theory, with the ions held, on the structure from r²SCAN", "program": "dft", "known_error": "In our tests of HSE06 on 19 crystals without moments, the electronic permittivity was typically 2% from the measured one, and at worst 35% too low."}, "notes": ["The indices and the reflectance, at normal incidence, hold well below the gap and above the vibrations, and the polarisability is by Clausius and Mossotti's relation. A single permittivity is a mean over directions, and the single index and the reflectance follow from the mean electronic permittivity. The principal indices are listed lowest first, and the birefringence is their spread.", "Tensors have x along a and y in the plane of a and b, and a Born tensor is that of the atom at its site's listed position, with a row for each direction of the field. An element's sites are numbered in the structure's order.", "The structure's stability wasn't tested in HSE06.", "The remaining notes are on the crystal's structure and ground state.", "The gap in r²SCAN is typically 20 to 30% too narrow, by our tests."], "structure": {"cell": {"a": 10.697, "b": 10.707, "c": 10.721}, "sites": [["La", "4c", 0, 0.25, 0.2214], ["Y", "4a", 0.2852, 0, 0.25], ["Y", "4a", 0.7786, 0, 0.25], ["Y", "4b", 0.25, 0.214, 0], ["Y", "4b", 0.25, 0.7178, 0], ["Y", "4c", 0, 0.25, 0.7172], ["Y", "8d", 0.0025, 0.4989, 0.9955], ["O", "8d", 0.0977, 0.141, 0.869], ["O", "8d", 0.104, 0.3658, 0.3765], ["O", "8d", 0.1289, 0.4001, 0.6432], ["O", "8d", 0.1335, 0.0897, 0.134], ["O", "8d", 0.1394, 0.1305, 0.5988], ["O", "8d", 0.146, 0.3711, 0.0971]], "relaxed_in": "r²SCAN", "starting_structure": "a guess, made by putting other elements into another crystal's structure, and relaxing or resizing it with learned potentials"}, "values": {"electronic_permittivity": 3.54, "refractive_index": 1.88, "principal_refractive_indices": [1.88, 1.883, 1.884], "birefringence": 0.004, "reflectance_below_the_gap": 0.094, "electronic_polarisability_Å3_per_formula_unit": 33.6, "electronic_permittivity_tensor": [[3.54, 0, 0], [0, 3.53, 0], [0, 0, 3.55]], "born_charges_e": [{"site": "La", "mean": 3.9, "tensor": [[3.79, 0.46, 0], [0.49, 4.08, 0], [0, 0, 3.84]]}, {"site": "Y1", "mean": 3.59, "tensor": [[3.45, 0, 0], [0, 3.43, -0.37], [0, -0.38, 3.89]]}, {"site": "Y2", "mean": 3.61, "tensor": [[3.49, 0, 0], [0, 3.54, 0.33], [0, 0.39, 3.79]]}, {"site": "Y3", "mean": 3.59, "tensor": [[3.78, 0, -0.39], [0, 3.47, 0], [-0.33, 0, 3.52]]}, {"site": "Y4", "mean": 3.59, "tensor": [[3.83, 0, 0.32], [0, 3.45, 0], [0.26, 0, 3.5]]}, {"site": "Y5", "mean": 3.58, "tensor": [[3.49, -0.31, 0], [-0.34, 3.84, 0], [0, 0, 3.41]]}, {"site": "Y6", "mean": 3.73, "tensor": [[3.75, 0.49, 0.38], [0.46, 3.7, -0.45], [0.45, -0.39, 3.74]]}, {"site": "O1", "mean": -2.42, "tensor": [[-2.32, 0.03, -0.21], [0.05, -2.26, 0.25], [-0.16, 0.16, -2.67]]}, {"site": "O2", "mean": -2.5, "tensor": [[-2.39, 0, -0.26], [-0.04, -2.32, -0.3], [-0.27, -0.24, -2.77]]}, {"site": "O3", "mean": -2.43, "tensor": [[-2.66, -0.2, -0.19], [-0.25, -2.35, -0.02], [-0.27, -0.04, -2.27]]}, {"site": "O4", "mean": -2.46, "tensor": [[-2.7, 0.18, -0.16], [0.21, -2.34, 0], [-0.24, 0.02, -2.35]]}, {"site": "O5", "mean": -2.41, "tensor": [[-2.27, -0.24, 0.06], [-0.16, -2.65, 0.17], [0.02, 0.21, -2.31]]}, {"site": "O6", "mean": -2.45, "tensor": [[-2.33, 0.16, 0.14], [0.08, -2.68, -0.13], [0.09, -0.2, -2.35]]}]}, "ground_state": {"method": "r²SCAN", "program": "dft", "energy_above_hull_meV_per_atom": 13, "magnetic_order": "none"}, "run_times": {"this_property": ["HSE06 single point (40 atoms, 4 k-points): 42 s on 16 vCPUs (AMD EPYC).", "HSE06 DFPT permittivity and Born charges with their ground state (40 atoms, 4 k-points): 12 min on 16 vCPUs (AMD EPYC).", "Together these used 3.3 vCPU-hours."]}}